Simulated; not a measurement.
{"formula": "Ni3Ga2Al", "space_group": "P4/mmm", "property": "plasma frequency and Fermi velocity", "method": {"name": "r²SCAN", "program": "The DFT code and BoltzTraP2 26.3.1", "known_error": "In our tests on 28 metals, its plasma frequencies missed the measured ones by 13% in the median and were mostly too high, most of all in the magnets Fe and FeSn, at 1.7 and 2.6 times the measured."}, "notes": ["BoltzTraP2 interpolated the bands from 1734 irreducible k-points. The sums over the Fermi surface are at 300 K, without spin–orbit coupling. The plasma frequency is Drude's, unscreened. All electrons are taken to have one mean free path λ, which isn't calculated. Correlations that make electrons heavier are left out."], "values": {"plasma_frequency_eV": 6.92, "rms_fermi_velocity_1e5_m_per_s": 7.37, "resistivity_times_mean_free_path_1e-16_ohm_m2": 7.72, "lowest_plasma_frequency_eV": 6.59, "highest_plasma_frequency_eV": 7.08, "resistivity_times_mean_free_path_along_best_axis_1e-16_ohm_m2": 7.39, "resistivity_times_mean_free_path_along_worst_axis_1e-16_ohm_m2": 8.48}, "structure": {"cell": {"a": 2.882, "c": 8.564}, "sites": [["Ni", "1a", 0, 0, 0], ["Ni", "2g", 0, 0, 0.3341], ["Ga", "2h", 0.5, 0.5, 0.1679], ["Al", "1d", 0.5, 0.5, 0.5]], "relaxed_in": "r²SCAN", "starting_structure": "a calculated one from the Alexandria database"}, "ground_state": {"method": "r²SCAN", "program": "dft", "energy_above_hull_meV_per_atom": 24, "magnetic_order": "none"}, "notes_on_the_results": {"notes": ["The plasma frequency is 7.08 eV in the ab plane and 6.59 along c, with a root mean square of 6.92. On their own k-mesh, these sums have 0.40 states per eV and atom at the Fermi level.", "The resistivity times λ is 7.39 × 10⁻¹⁶ Ω m² in the ab plane and 8.48 along c, with a harmonic mean of 7.72."]}, "run_times": {"this_property": ["r²SCAN single point with band energies, 5 runs (6 atoms, 588 k-points): from 8 s (bands at 112 k-points) to 15 s (bands at 320 k-points) on 4 vCPUs (AMD EPYC), summing to 62 s.", "r²SCAN single point with band energies, 2 runs (6 atoms, 588 k-points): 5 s (bands at 676 k-points) and 11 s (bands at 1,734 k-points) on 16 vCPUs (AMD EPYC).", "BoltzTraP2, band interpolation and Boltzmann transport, 4 runs (6 atoms, 4 bands): from 15 s (112 irreducible k-points) to 40 s (1,734 irreducible k-points) on 4 vCPUs (AMD EPYC), summing to 92 s.", "Together these used 15 vCPU-minutes."]}}